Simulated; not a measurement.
{"formula": "Sr2CeRhO6", "space_group": "P2_1/c", "property": "magnetic ordering temperature, exchange couplings and magnons", "method": {"name": "r²SCAN fit to collinear orders' energies, with a classical Monte Carlo", "program": "The DFT code and UppASD 6.0.2", "known_error": "On insulators in our tests, it came within a quarter of the measured ordering temperature for 8 of 17, and was mostly too high."}, "notes": ["The couplings are from the energies of collinear orders, with the relaxed crystal held. 17 runs were made, in cells of up to 40 atoms. The k-meshes have 75 to 150 points.", "The Curie–Weiss temperature is much rougher than an ordering temperature, and can have the wrong sign where couplings compete.", "A coupling's neighbours are the number of such pairs that an atom of its first site has, on average.", "With the same couplings, quantum spins S would have mean-field and Curie–Weiss temperatures (S + 1)/S times as large as these classical ones.", "The remaining notes are on the crystal's structure and ground state.", "r²SCAN leaves the 4f electron of trivalent Ce at the Fermi level, which can make an insulator a metal. A partly filled 4f shell has several states in r²SCAN, and a calculation can end in one that is up to 0.1 eV per atom above the lowest.", "r²SCAN can choose the wrong magnetic order, or give one to a crystal that really has none."], "caution": "Some of these results are doubtful; see the notes after them.", "values": {"curie_temperature_K": 41, "mean_field_temperature_K": 56, "curie_weiss_temperature_K": 56, "model_keeps_the_order": true, "magnon_bandwidth_meV": 65, "spin_wave_stiffness_meV_Å2": 137, "exchange_stiffness_pJ_per_m": 0.39, "mean_spins_with_what_they_induce_μB": {"Rh": 1.0}, "chief_couplings": [{"pair": "Rh–Rh", "distance_Å": 5.8, "neighbours": 4, "J_meV": 2.24}, {"pair": "Rh–Rh", "distance_Å": 5.84, "neighbours": 4, "J_meV": 1.82}, {"pair": "Rh–Rh", "distance_Å": 5.84, "neighbours": 2, "J_meV": 0.18}, {"pair": "Rh–Rh", "distance_Å": 8.19, "neighbours": 2, "J_meV": -0.74}, {"pair": "Rh–Rh", "distance_Å": 8.26, "neighbours": 2, "J_meV": -0.3}]}, "structure": {"cell": {"a": 5.834, "b": 5.85, "c": 10.016, "beta": 125.11}, "sites": [["Sr", "4e", 0.2625, 0.0343, 0.7518], ["Ce", "2a", 0, 0, 0], ["Rh", "2d", 0.5, 0, 0.5], ["O", "4e", 0.1896, 0.0168, 0.2661], ["O", "4e", 0.2693, 0.7095, 0.0413], ["O", "4e", 0.3409, 0.2314, 0.0415]], "relaxed_in": "r²SCAN", "starting_structure": "a calculated one from the Alexandria database"}, "ground_state": {"method": "r²SCAN", "program": "dft", "energy_above_hull_meV_per_atom": 25, "magnetic_order": "ferromagnetic"}, "notes_on_the_results": {"notes": ["They are fitted to E = −Σ J e·e over pairs of unit vectors, so a positive J favours parallel spins. There are 6 couplings, out to 8.3 Å, which take in those of longer bonds. Of the couplings, 1 is too small to tell from none, and taken as none. The fit has no separate term for one bond within that reach, at 8.26 Å, so its coupling is either missing or taken in by others. The fit misses the energies by 0.14 meV per spin, where those energies span 16 meV per spin. In this method it is a metal, whose couplings can reach much further than these cells show, so the fit is rougher than an insulator's.", "All of one atom's couplings add up to: Rh +14.5 meV.", "In the model this order is stable against every small turn, so no spiral, canting or other order lies lower.", "Moments this small change their size as they turn, which the model leaves out, so the temperatures may be wrong by a factor of two or more.", "The magnons are from linear spin-wave theory without anisotropy. Their stiffness is the geometric mean of three principal values that run from 110 to 180 meV Å². The higher magnons would be broadened by the electrons' spin flips. The model holds these small moments at a fixed size, so its magnons may be far off.", "The remaining notes are on the crystal's structure and ground state.", "Without a U, the gap in r²SCAN of a compound with moments on an open d shell can be several times too narrow.", "The ground state leaves out spin–orbit coupling, which is strong on Rh, and can change or remove the moments, and with them the order and any gap."]}, "run_times": {"this_property": ["r²SCAN single point, 17 runs (spin-polarised): from 23 s to 3.1 min (both of those: 40 atoms, 80 k-points) on 16 vCPUs, summing to 26 min.", "UppASD, classical Heisenberg Monte Carlo temperature scan with the model's ground state and spin waves (2 spins and 14 couplings per cell, supercells of some thousands of spins): 17 s on 16 vCPUs (AMD EPYC).", "Together these used 7.1 vCPU-hours."]}}